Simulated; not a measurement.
{"formula": "Na2InAlF6", "space_group": "R3", "property": "Bader charges", "method": {"name": "r²SCAN, with Bader's analysis of the density", "program": "our DFT code", "known_error": "In our tests on over 100 crystals, our DFT code's and VASP's mean charges of an element differed by 0.01 e in the median, and by about 0.3 e at most, in perchlorates, where our DFT code's match a calculation with all the electrons."}, "notes": ["A Bader charge is not an oxidation state: in a salt it's usually smaller, and in an alloy it also counts how the atoms share the space.", "Our own script averages the atoms' charges, and gives any maximum of the density on a bond between two like atoms of a non-metal or metalloid to those atoms.", "The remaining notes are on the crystal's structure and ground state.", "The gap of a halide in r²SCAN is typically 25 to 35% too narrow, by our tests."], "structure": {"cell": {"a": 5.586, "c": 15.927}, "sites": [["Na", "3a", 0, 0, 0], ["Na", "3a", 0, 0, 0.4645], ["In", "3a", 0, 0, 0.2092], ["Al", "3a", 0, 0, 0.663], ["F", "9b", 0.0556, 0.7725, 0.5913], ["F", "9b", 0.082, 0.3751, 0.3884]], "relaxed_in": "r²SCAN", "starting_structure": "a calculated one from the Alexandria database"}, "values": {"mean_charges_e": {"Na": 0.9, "In": 0.93, "Al": 2.63, "F": -0.89}, "mean_basin_volumes_Å3": {"Na": 8.4, "In": 28.6, "Al": 3.0, "F": 15.7}}, "ground_state": {"method": "r²SCAN", "program": "our DFT code", "energy_above_hull_meV_per_atom": 72, "magnetic_order": "none"}, "run_times": {"this_property": ["Our DFT code, r²SCAN single point with Bader charges (10 atoms, 320 k-points): 25 s on 4 vCPUs (Intel Xeon)."]}}